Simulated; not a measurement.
{"formula": "Pu3Br3Cl5", "space_group": "P-62m", "property": "relaxed structure and formation energy", "method": {"name": "r²SCAN+rVV10", "program": "dft", "known_error": "On compounds of Pa to Cm in our tests, with or without rVV10, it missed over 50 measured formation enthalpies by 0.07 to 0.08 eV per atom and 147 volumes by 2.2% on average."}, "notes": ["A learned potential took the relaxation's first steps, and DFT finished it. No distortion of lower symmetry was looked for, except any that an order of spins or orbitals brings, so the crystal may be unstable against one.", "The values with spin–orbit coupling rest on a further run, with no atom moved and the spins started along c. All the others leave it out. With Pa to Cm we haven't tested the coupling's effect on the formation energy against measurement, and it can differ much between functionals and between programs.", "The hull is built from a list of measured and predicted phases of these elements, in the same method. Most of those were relaxed by a learned potential and then loosely by DFT, which in a few left the potential's cell as it was.", "In our tests the cohesive energies of Th to Cm missed by up to 1 eV per atom.", "The density takes Pu's mass number as 244.", "A label such as Cl1 counts that element's sites, in the structure's order.", "The formation energy is relative to distorted δ-Pu (not its usual form, antiferromagnetic in r²SCAN+rVV10, unlike the real metal), solid Br₂ and Cl₂ molecules.", "Our list of phases has no other structure of this formula, so none was compared.", "A partly filled 5f shell has several states in r²SCAN, and a calculation can end in one that is up to 0.1 eV per atom above the lowest, with another gap and another ranking of the magnetic orders. In our tests, r²SCAN's volumes for metals with moments on plutonium ran from 6% too small to 10% too large. In our tests, r²SCAN put plutonium's dihalides, Pu₂Cl₅ and Pu₂Br₅ 50 to 150 meV per atom below mixtures of the metal and the trihalide. That is doubtful, since a study of the phase diagram of Pu and PuCl₃ found no lower chloride (Los Alamos report LADC-5728).", "The moments on plutonium are the spins alone, without the orbital moment, which opposes the spin and is usually as large or larger. The real moments on plutonium, and their order, may be quite different, and in many such metals they vanish. With five 5f electrons plutonium's real moment is about 1 μB at most, and with six it is zero, so a larger spin here doesn't mean a larger real moment.", "Plutonium has no stable isotope, so this crystal is radioactive.", "Its gap is called direct or indirect in the zone of the magnetic cell, which is twice as large as the crystal's primitive cell and folds its bands. r²SCAN puts the filled 5f levels of plutonium too high and the empty ones too low, so the real gap may be much wider than r²SCAN's, as it was by 1.5 to 2 eV in our tests of three dioxides.", "r²SCAN+rVV10 can choose the wrong magnetic order, or give one to a crystal that really has none."], "structure": {"cell": {"a": 8.726, "c": 5.719}, "sites": [["Pu", "3f", 0.3617, 0, 0], ["Br", "3g", 0.3922, 0, 0.5], ["Cl", "2c", "1/3", "2/3", 0], ["Cl", "3f", 0.7375, 0, 0]], "relaxed_in": "r²SCAN+rVV10", "before_relaxation": {"source": "a calculated one from the Alexandria database", "space_group": "P-62m", "cell": {"a": 8.772, "c": 5.743}, "sites": [["Pu", "3f", 0.3584, 0, 0], ["Br", "3g", 0.3786, 0, 0.5], ["Cl", "2c", "1/3", "2/3", 0], ["Cl", "3f", 0.745, 0, 0]]}}, "values": {"formation_energy_eV_per_atom": -2.205, "energy_above_hull_meV_per_atom": 93, "cohesive_energy_eV_per_atom": 4.22, "band_gap_eV": 0.05, "gap_is_direct": false, "least_direct_gap_eV": 0.09, "density_g_per_cm3": 5.06, "volume_Å3_per_atom": 34.29, "magnetic_order": "antiferromagnetic", "kind_of_order_is_decided_in_this_method": true, "net_moment_μB_per_formula_unit": 0.0, "formation_energy_with_spin_orbit_eV_per_atom": -2.146, "band_gap_with_spin_orbit_eV": 0.0, "dimensions_of_bonding": 3, "is_polar": false, "nearest_neighbours_Å": {"Pu–Cl": 2.79, "Pu–Br": 2.87}, "neighbours": {"Pu": "5 Cl (2 at 2.79, 2 at 2.82 and 1 at 3.28 Å) and 2 Br at 2.87 Å [PuCl₅Br₂ pentagonal bipyramid]", "Br": "2 Pu at 2.87 Å (169° apart)", "Cl1": "3 Pu at 2.79 Å", "Cl2": "3 Pu (2 at 2.82 and 1 at 3.28 Å, the nearest two 151° apart)"}, "lowest_mixture_of_other_formulas": [{"formula": "Pu2Cl5", "space_group": "C2/c", "share_of_atoms": 0.636, "formation_energy_eV_per_atom": -2.505, "structure_is_from": "OQMD"}, {"formula": "PuBr3", "space_group": "C2/m", "share_of_atoms": 0.364, "formation_energy_eV_per_atom": -1.936, "structure_is_from": "the Materials Project"}], "energy_above_that_mixture_meV_per_atom": 93}, "notes_on_the_results": {"notes": ["Through its 2 Br and 5 Cl, Pu shares edges with 4 Pu, and corners with 4 Pu.", "With spin–orbit coupling any gap is at most 0.05 eV."]}, "run_times": {"relaxation_and_ground_state": ["The learned potential PET-OMat, first guess at the structure, which DFT may not use (11 atoms): 13 s on 4 vCPUs (AMD EPYC).", "r²SCAN+rVV10 single point, 3 runs (11 atoms, spin-polarised): from 1.8 min (36 k-points) to 2.5 min (128 k-points, light settings) on 4 vCPUs (Intel Xeon), summing to 6.5 min.", "r²SCAN+rVV10 single point, 11 runs (spin-polarised): from 44 s (22 atoms, 48 k-points, light settings) to 29 min (44 atoms, 32 k-points, light settings) on 16 vCPUs (Intel Xeon), summing to 56 min.", "r²SCAN+rVV10 relaxation, 2 runs (spin-polarised): 6.0 min (22 atoms, 180 k-points, 5 steps) and 6.5 min (11 atoms, 175 k-points, 6 steps) on 16 vCPUs (Intel Xeon).", "r²SCAN+rVV10 single point with band energies, 3 runs (22 atoms, spin-polarised): from 35 s (48 k-points, bands at 9 k-points) to 4.4 min (180 k-points, bands at 49 k-points) on 16 vCPUs, summing to 6.1 min.", "r²SCAN+rVV10+SOC single point with band energies (22 atoms, 48 k-points, bands at 9 k-points): 22 min on 16 vCPUs (Intel Xeon).", "Together these used 26 vCPU-hours."]}}